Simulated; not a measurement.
{"formula": "KCaGeCl5", "space_group": "C2/c", "property": "electric field gradients and quadrupole couplings", "method": {"name": "r²SCAN+rVV10", "program": "dft", "known_error": "In our tests on 74 crystals, 83 quadrupole couplings of various elements lay typically 10% from the measured ones, and within 25% four times in five, though small ones can be far off."}, "notes": ["The gradients are for atoms at rest. Vzz is the tensor's principal value of largest size. A coupling is the size of eQVzz/h, for the isotope's tabulated quadrupole moment Q (Stone, IAEA, INDC(NDS)-0833, 2021). A site's number counts its element's sites in the structure's order.", "The remaining notes are on the crystal's structure and ground state.", "The gap of a halide in r²SCAN+rVV10 is typically 25 to 35% too narrow, by our tests."], "structure": {"cell": {"a": 9.712, "b": 10.815, "c": 9.775, "beta": 113.96}, "sites": [["K", "4e", 0, 0.0813, 0.25], ["Ca", "4c", 0.25, 0.25, 0], ["Ge", "4e", 0, 0.4899, 0.25], ["Cl", "4e", 0, 0.7946, 0.25], ["Cl", "8f", 0.0269, 0.3351, 0.0878], ["Cl", "8f", 0.2086, 0.0163, 0.0815]], "relaxed_in": "r²SCAN+rVV10", "starting_structure": "a calculated one from the Alexandria database"}, "values": {"sites": {"K": {"Vzz_1e21_V_per_m2": 1.43, "asymmetry": 0.13, "isotope": "39K", "quadrupole_coupling_size_MHz": 2.08, "highest_NQR_line_MHz": 1.04}, "Ca": {"Vzz_1e21_V_per_m2": 2.26, "asymmetry": 0.49, "isotope": "43Ca", "quadrupole_coupling_size_MHz": 2.23, "highest_NQR_line_MHz": 0.465}, "Ge": {"Vzz_1e21_V_per_m2": -5.21, "asymmetry": 0.05, "isotope": "73Ge", "quadrupole_coupling_size_MHz": 24.7, "highest_NQR_line_MHz": 4.12}, "Cl1": {"Vzz_1e21_V_per_m2": 4.52, "asymmetry": 0.76, "Vzz_axis": "at 13° to its shortest bond (to Ca)", "isotope": "35Cl", "quadrupole_coupling_size_MHz": 8.93, "highest_NQR_line_MHz": 4.88}, "Cl2": {"Vzz_1e21_V_per_m2": 12.5, "asymmetry": 0.1, "Vzz_axis": "towards a neighbouring Ge", "isotope": "35Cl", "quadrupole_coupling_size_MHz": 24.7, "highest_NQR_line_MHz": 12.4}, "Cl3": {"Vzz_1e21_V_per_m2": 4.53, "asymmetry": 0.34, "Vzz_axis": "towards a neighbouring Ge", "isotope": "35Cl", "quadrupole_coupling_size_MHz": 8.94, "highest_NQR_line_MHz": 4.56}}}, "ground_state": {"method": "r²SCAN+rVV10", "program": "dft", "energy_above_hull_meV_per_atom": 73, "magnetic_order": "none"}, "notes_on_the_results": {"notes": ["By Löwdin's projections, Cl1's p orbital along the axis of Vzz holds 1.81 electrons, and the two across it 1.89 each on average; Cl2's p orbital along the axis of Vzz holds 1.64 electrons, and the two across it 1.91 each on average; Cl3's p orbital along the axis of Vzz holds 1.77 electrons, and the two across it 1.89 each on average. These counts move charge from anions to cations, so they compare only between sites with like neighbours, and to about 0.03 electron. In our tests such counts followed large changes of a gradient, but not always those of about 10%."]}, "run_times": {"this_property": ["r²SCAN+rVV10 single point with electric field gradients (16 atoms, 100 k-points): 12 s on 16 vCPUs (Intel Xeon).", "r²SCAN+rVV10 single point (16 atoms, 100 k-points): 21 s on 16 vCPUs (Intel Xeon).", "Together these used 8.8 vCPU-minutes."]}}